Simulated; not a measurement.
{"formula": "Sr3PdGa2", "space_group": "Pnma", "property": "relaxed structure and formation energy", "method": {"name": "r²SCAN", "program": "dft", "known_error": "On alloys and other crystals with few anions or none in our tests, it missed measured formation enthalpies by 0.05 eV per atom and volumes by 1.5% on average. Its competing phases and elements may have used any of our builds. Put on one zero, their energies agreed within 0.13 meV per atom in nine of ten, but about one magnetic run in fifty ended in another state."}, "notes": ["A learned potential took the relaxation's first steps, and DFT finished it. No distortion of lower symmetry was looked for, except any that an order of spins or orbitals brings, so the crystal may be unstable against one.", "The hull is built from a list of measured and predicted phases of these elements, in the same method. Most of those were relaxed by a learned potential and then loosely by DFT, which in a few left the potential's cell as it was.", "In our tests the cohesive energies of 22 transition metals missed by 0.4 eV per atom on average, and a compound carries its elements' errors in proportion.", "The states at the Fermi level are averaged over about 0.1 eV.", "A label such as Sr1 counts that element's sites, in the structure's order.", "The formation energy is relative to fcc Sr (ferromagnetic in r²SCAN, unlike the real metal; the moments lower that metal by about 8 meV per Sr atom), fcc Pd (ferromagnetic in r²SCAN, unlike the real metal; the moments lower that metal by about 10 meV per Pd atom) and α-Ga.", "Our list of phases has no other structure of this formula, so none was compared."], "caution": "Some of these results are doubtful; see the notes after them.", "values": {"formation_energy_eV_per_atom": -0.502, "energy_above_hull_meV_per_atom": 56, "cohesive_energy_eV_per_atom": 3.03, "band_gap_eV": 0.0, "states_at_fermi_level_per_eV_per_atom": 0.79, "unenhanced_sommerfeld_coefficient_mJ_per_K2_per_mol_of_atoms": 1.85, "density_g_per_cm3": 4.56, "volume_Å3_per_atom": 30.88, "magnetic_order": "ferromagnetic", "kind_of_order_is_decided_in_this_method": false, "net_moment_μB_per_formula_unit": 0.22, "dimensions_of_bonding": 3, "is_polar": false, "nearest_neighbours_Å": {"Pd–Ga": 2.57, "Sr–Pd": 3.18}, "neighbours": {"Sr1": "1 Pd at 3.31 Å, 5 Ga (2 at 3.35, 2 at 3.39 and 1 at 3.73 Å) and 5 Sr (2 at 4.18, 2 at 4.20 and 1 at 4.22 Å)", "Sr2": "2 Pd at 3.23 Å, 4 Ga (1 at 3.25, 2 at 3.29 and 1 at 3.43 Å) and 5 Sr (1 at 4.05, 2 at 4.10 and 2 at 4.20 Å)", "Sr3": "3 Pd (1 at 3.18 and 2 at 3.31 Å), 5 Ga (2 at 3.30, 1 at 3.32 and 2 at 3.46 Å) and 6 Sr at 3.88 to 4.22 Å", "Pd": "3 Ga (2 at 2.57 and 1 at 2.65 Å) and 6 Sr (1 at 3.18, 2 at 3.23 and 3 at 3.31 Å)", "Ga1": "1 Pd at 2.65 Å and 7 Sr at 3.29 to 3.73 Å", "Ga2": "2 Pd at 2.57 Å (120° apart) and 7 Sr at 3.25 to 3.46 Å"}, "lowest_mixture_of_other_formulas": [{"formula": "Sr8Ga7", "space_group": "P2_13", "share_of_atoms": 0.536, "formation_energy_eV_per_atom": -0.481, "structure_is_from": "the Materials Project"}, {"formula": "Sr2Pd2Ga", "space_group": "Fdd2", "share_of_atoms": 0.337, "formation_energy_eV_per_atom": -0.71, "structure_is_by_analogy": true}, {"formula": "Sr5Pd2Ga", "space_group": "I4/mcm", "share_of_atoms": 0.127, "formation_energy_eV_per_atom": -0.476, "structure_is_by_analogy": true}], "energy_above_that_mixture_meV_per_atom": 56}, "structure": {"cell": {"a": 12.715, "b": 4.446, "c": 13.109}, "sites": [["Sr", "4c", 0.0632, 0.25, 0.1202], ["Sr", "4c", 0.2051, 0.25, 0.7999], ["Sr", "4c", 0.3874, 0.25, 0.0529], ["Pd", "4c", 0.1229, 0.25, 0.3657], ["Ga", "4c", 0.2908, 0.25, 0.4852], ["Ga", "4c", 0.4601, 0.25, 0.8096]], "relaxed_in": "r²SCAN", "before_relaxation": {"source": "a calculated one from the Alexandria database", "space_group": "Pnma", "cell": {"a": 12.707, "b": 4.557, "c": 12.944}, "sites": [["Sr", "4c", 0.0612, 0.25, 0.1205], ["Sr", "4c", 0.2069, 0.25, 0.8003], ["Sr", "4c", 0.3872, 0.25, 0.0548], ["Pd", "4c", 0.1228, 0.25, 0.3663], ["Ga", "4c", 0.2911, 0.25, 0.488], ["Ga", "4c", 0.4616, 0.25, 0.8096]]}}, "notes_on_the_results": {"notes": ["The magnetic order is undecided, since no order with opposed spins was tried. DFT often gives a metal weak moments that the real one lacks, so this one's may not be real."]}, "run_times": {"relaxation_and_ground_state": ["The learned potential PET-MAD, first guess at the structure, which DFT may not use (24 atoms): 13 s on 4 vCPUs (AMD EPYC).", "r²SCAN single point (24 atoms, 12 k-points, spin-polarised): 97 s on 4 vCPUs (Intel Xeon).", "r²SCAN single point, 4 runs (24 atoms): from 15 s (60 k-points, spin-polarised, light settings) to 1.9 min (126 k-points, spin-polarised) on 16 vCPUs, summing to 3.1 min.", "r²SCAN relaxation (24 atoms, 48 k-points, spin-polarised, 5 steps): 41 s on 16 vCPUs (AMD EPYC).", "r²SCAN single point with band energies (24 atoms, 126 k-points, bands at 81 k-points, spin-polarised): 3.8 min on 16 vCPUs (Intel Xeon).", "Together these used 2.1 vCPU-hours."]}}